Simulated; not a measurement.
{"series": "decomposition of an adsorbed fragment, as the site's atoms change (reaction: SiH₂Cl* → SiHCl* + H*; crystal: Si; face: (001)-2×1; cover of the other sites: none; site: the two atoms of one dimer; other atom's group: Cl)", "what_changes": "the site's atoms", "about": "These values are gathered from the members' own records, and the series may have further members that aren't given here. A pair of members is compared in the methods that have both. The methods disagree on it if two put it in opposite orders, each by more than any stated margin, and it's otherwise too close to tell if one is within that margin. Signs are counted likewise. A percentage is null where the mean size is within the margin. Agreement between methods doesn't show that they're right.", "quantities": [{"quantity": "the barrier from the lowest earlier minimum on the surface to the saddle, in eV", "methods_and_checks": ["Plane-wave PAW DFT on slabs in the DFT code, with no zero-point terms. A learned potential proposed the structures, r²SCAN+rVV10 converged them, and any other method is a single point on those. This sort of step missed our check against measurements. Against a barrier that we estimated from the measured lifetime of SiH₃ on Si(001) and an assumed prefactor, with zero-point terms added and the lowest of our mechanisms, r²SCAN+rVV10 was 0.34 eV too low (36% of its size). On the same structures the error was 0.34 eV (37%) in HSE06-D3(BJ), 0.53 eV (56%) in rev-vdW-DF2, 0.40 eV (43%) in RPBE. RPBE has no dispersion term, so can put a state that dispersion binds, as it does a large adsorbed molecule, far too high. The methods' agreement is therefore also counted without it."], "members": [{"member": "at the two atoms of one dimer (Ge–SiH₂Cl and Ge–Cl)", "note": "Its value was withheld."}, {"member": "at the two atoms of one dimer (Si–SiH₂Cl and Ge–Cl)", "note": "Its own record lists a doubt. In one of its states a bare dimer is flat, and the methods disagree on what that costs.", "r²SCAN+rVV10": 0.94, "HSE06-D3(BJ)": 1.06, "rev-vdW-DF2": 1.05, "RPBE": 1.13}, {"member": "at the two atoms of one dimer (Si–SiH₂Cl and Si–Cl)", "note": "Its own record lists a doubt. In one of its states a bare dimer is flat, and the methods disagree on what that costs.", "r²SCAN+rVV10": 0.96, "HSE06-D3(BJ)": 1.09, "rev-vdW-DF2": 1.08, "RPBE": 1.16}], "agreement": {"margin": 0.03, "all methods but RPBE": {"on_each_member's_sign": {"agree": 2, "disagree": 0}, "on_each_pair's_order": {"agree": 0, "disagree": 0, "too_close_to_tell": 1}}, "all methods": {"on_each_member's_sign": {"agree": 2, "disagree": 0}, "on_each_pair's_order": {"agree": 0, "disagree": 0, "too_close_to_tell": 1}}, "HSE06-D3(BJ) against r²SCAN+rVV10": {"on_each_member's_sign": {"agree": 2, "disagree": 0}, "on_each_pair's_order": {"agree": 0, "disagree": 0, "too_close_to_tell": 1}, "mean_difference": 0.125, "mean_absolute_difference_as_percent_of_the_mean_size": 13.2, "mean_absolute_difference_in_changes_between_members_as_percent_of_their_mean_size": null}, "rev-vdW-DF2 against r²SCAN+rVV10": {"on_each_member's_sign": {"agree": 2, "disagree": 0}, "on_each_pair's_order": {"agree": 0, "disagree": 0, "too_close_to_tell": 1}, "mean_difference": 0.115, "mean_absolute_difference_as_percent_of_the_mean_size": 12.1, "mean_absolute_difference_in_changes_between_members_as_percent_of_their_mean_size": null}, "RPBE against r²SCAN+rVV10": {"on_each_member's_sign": {"agree": 2, "disagree": 0}, "on_each_pair's_order": {"agree": 0, "disagree": 0, "too_close_to_tell": 1}, "mean_difference": 0.195, "mean_absolute_difference_as_percent_of_the_mean_size": 20.5, "mean_absolute_difference_in_changes_between_members_as_percent_of_their_mean_size": null}}}, {"quantity": "the largest rise on the whole way from the reactants to the products, any desorption included, in eV", "methods_and_checks": ["Plane-wave PAW DFT on slabs in the DFT code, with no zero-point terms. A learned potential proposed the structures, r²SCAN+rVV10 converged them, and any other method is a single point on those. This sort of step missed our check against measurements. Against a barrier that we estimated from the measured lifetime of SiH₃ on Si(001) and an assumed prefactor, with zero-point terms added and the lowest of our mechanisms, r²SCAN+rVV10 was 0.34 eV too low (36% of its size). On the same structures the error was 0.34 eV (37%) in HSE06-D3(BJ), 0.53 eV (56%) in rev-vdW-DF2, 0.40 eV (43%) in RPBE. RPBE has no dispersion term, so can put a state that dispersion binds, as it does a large adsorbed molecule, far too high. The methods' agreement is therefore also counted without it."], "members": [{"member": "at the two atoms of one dimer (Ge–SiH₂Cl and Ge–Cl)", "note": "Its value was withheld."}, {"member": "at the two atoms of one dimer (Si–SiH₂Cl and Ge–Cl)", "note": "Its own record lists a doubt. In one of its states a bare dimer is flat, and the methods disagree on what that costs.", "r²SCAN+rVV10": 0.94, "HSE06-D3(BJ)": 1.06, "rev-vdW-DF2": 1.05, "RPBE": 1.13}, {"member": "at the two atoms of one dimer (Si–SiH₂Cl and Si–Cl)", "note": "Its own record lists a doubt. In one of its states a bare dimer is flat, and the methods disagree on what that costs.", "r²SCAN+rVV10": 0.96, "HSE06-D3(BJ)": 1.09, "rev-vdW-DF2": 1.08, "RPBE": 1.16}], "agreement": {"margin": 0.03, "all methods but RPBE": {"on_each_member's_sign": {"agree": 2, "disagree": 0}, "on_each_pair's_order": {"agree": 0, "disagree": 0, "too_close_to_tell": 1}}, "all methods": {"on_each_member's_sign": {"agree": 2, "disagree": 0}, "on_each_pair's_order": {"agree": 0, "disagree": 0, "too_close_to_tell": 1}}, "HSE06-D3(BJ) against r²SCAN+rVV10": {"on_each_member's_sign": {"agree": 2, "disagree": 0}, "on_each_pair's_order": {"agree": 0, "disagree": 0, "too_close_to_tell": 1}, "mean_difference": 0.125, "mean_absolute_difference_as_percent_of_the_mean_size": 13.2, "mean_absolute_difference_in_changes_between_members_as_percent_of_their_mean_size": null}, "rev-vdW-DF2 against r²SCAN+rVV10": {"on_each_member's_sign": {"agree": 2, "disagree": 0}, "on_each_pair's_order": {"agree": 0, "disagree": 0, "too_close_to_tell": 1}, "mean_difference": 0.115, "mean_absolute_difference_as_percent_of_the_mean_size": 12.1, "mean_absolute_difference_in_changes_between_members_as_percent_of_their_mean_size": null}, "RPBE against r²SCAN+rVV10": {"on_each_member's_sign": {"agree": 2, "disagree": 0}, "on_each_pair's_order": {"agree": 0, "disagree": 0, "too_close_to_tell": 1}, "mean_difference": 0.195, "mean_absolute_difference_as_percent_of_the_mean_size": 20.5, "mean_absolute_difference_in_changes_between_members_as_percent_of_their_mean_size": null}}}, {"quantity": "the reaction energy, in eV", "methods_and_checks": ["Plane-wave PAW DFT on slabs in the DFT code, with no zero-point terms. A learned potential proposed the structures, r²SCAN+rVV10 converged them, and any other method is a single point on those. This sort of step missed our check against measurements. Against a barrier that we estimated from the measured lifetime of SiH₃ on Si(001) and an assumed prefactor, with zero-point terms added and the lowest of our mechanisms, r²SCAN+rVV10 was 0.34 eV too low (36% of its size). On the same structures the error was 0.34 eV (37%) in HSE06-D3(BJ), 0.53 eV (56%) in rev-vdW-DF2, 0.40 eV (43%) in RPBE. RPBE has no dispersion term, so can put a state that dispersion binds, as it does a large adsorbed molecule, far too high. The methods' agreement is therefore also counted without it."], "members": [{"member": "at the two atoms of one dimer (Ge–SiH₂Cl and Ge–Cl)", "note": "Its own record lists a doubt.", "r²SCAN+rVV10": -0.92, "HSE06-D3(BJ)": -0.85, "rev-vdW-DF2": -0.8, "RPBE": -0.82}, {"member": "at the two atoms of one dimer (Si–SiH₂Cl and Ge–Cl)", "note": "Its own record lists a doubt. In one of its states a bare dimer is flat, and the methods disagree on what that costs.", "r²SCAN+rVV10": -0.88, "HSE06-D3(BJ)": -0.8, "rev-vdW-DF2": -0.73, "RPBE": -0.77}, {"member": "at the two atoms of one dimer (Si–SiH₂Cl and Si–Cl)", "note": "Its own record lists a doubt. In one of its states a bare dimer is flat, and the methods disagree on what that costs.", "r²SCAN+rVV10": -0.91, "HSE06-D3(BJ)": -0.83, "rev-vdW-DF2": -0.76, "RPBE": -0.81}], "agreement": {"margin": 0.03, "all methods but RPBE": {"on_each_member's_sign": {"agree": 3, "disagree": 0}, "on_each_pair's_order": {"agree": 1, "disagree": 0, "too_close_to_tell": 2}}, "all methods": {"on_each_member's_sign": {"agree": 3, "disagree": 0}, "on_each_pair's_order": {"agree": 1, "disagree": 0, "too_close_to_tell": 2}}, "HSE06-D3(BJ) against r²SCAN+rVV10": {"on_each_member's_sign": {"agree": 3, "disagree": 0}, "on_each_pair's_order": {"agree": 1, "disagree": 0, "too_close_to_tell": 2}, "mean_difference": 0.0767, "mean_absolute_difference_as_percent_of_the_mean_size": 8.5, "mean_absolute_difference_in_changes_between_members_as_percent_of_their_mean_size": null}, "rev-vdW-DF2 against r²SCAN+rVV10": {"on_each_member's_sign": {"agree": 3, "disagree": 0}, "on_each_pair's_order": {"agree": 1, "disagree": 0, "too_close_to_tell": 2}, "mean_difference": 0.14, "mean_absolute_difference_as_percent_of_the_mean_size": 15.5, "mean_absolute_difference_in_changes_between_members_as_percent_of_their_mean_size": null}, "RPBE against r²SCAN+rVV10": {"on_each_member's_sign": {"agree": 3, "disagree": 0}, "on_each_pair's_order": {"agree": 1, "disagree": 0, "too_close_to_tell": 2}, "mean_difference": 0.103, "mean_absolute_difference_as_percent_of_the_mean_size": 11.4, "mean_absolute_difference_in_changes_between_members_as_percent_of_their_mean_size": null}}}]}